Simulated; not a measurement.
{"formula": "SbP2O6", "space_group": "Cmcm", "property": "Bader charges", "method": {"name": "r²SCAN, with Bader's analysis of the density", "program": "our DFT code", "known_error": "In our tests on over 100 crystals, our DFT code's and VASP's mean charges of an element differed by 0.01 e in the median, and by about 0.3 e at most, in perchlorates, where our DFT code's match a calculation with all the electrons."}, "notes": ["Sites are numbered by element in the order of the structure's list, and are given only where an element's atoms differ by 0.05 e or more.", "A Bader charge is not an oxidation state: in a salt it's usually smaller, and in an alloy it also counts how the atoms share the space.", "Our own script averages the atoms' charges, and gives any maximum of the density on a bond between two like atoms of a non-metal or metalloid to those atoms.", "Electrons between the atoms, as in an electride, count as an atom's unless the density has a maximum there.", "The values leave out spin–orbit coupling."], "caution": "The crystal's structure or ground state is in some doubt; see the notes after the results.", "structure": {"cell": {"a": 11.105, "b": 8.945, "c": 5.031}, "sites": [["Sb", "4c", 0, 0.0867, 0.25], ["P", "8g", 0.1978, 0.413, 0.25], ["O", "8e", 0.3587, 0, 0], ["O", "8g", 0.1446, 0.2597, 0.25], ["O", "8g", 0.1689, 0.9242, 0.25]], "relaxed_in": "r²SCAN", "starting_structure": "a calculated one from the Alexandria database"}, "values": {"mean_charges_e": {"Sb": 1.55, "P": 3.88, "O": -1.55}, "charges_of_unlike_sites_e": {"O1": -1.59, "O2": -1.52, "O3": -1.54}, "mean_basin_volumes_Å3": {"Sb": 20.0, "P": 2.9, "O": 15.9}}, "ground_state": {"method": "r²SCAN", "program": "our DFT code", "energy_above_hull_meV_per_atom": 95, "magnetic_order": "none"}, "notes_on_the_results": {"notes": ["The basins leave out 3% of the cell, where the density is under 0.001 electrons per bohr³.", "The remaining notes are on the crystal's structure and ground state.", "The ground state's bands, in r²SCAN, touch or overlap only slightly, and that functional can close a real gap."]}, "run_times": {"this_property": ["Our DFT code, r²SCAN single point with Bader charges (18 atoms, 336 k-points): 13 s on 16 vCPUs (AMD EPYC)."]}}